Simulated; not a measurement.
{"formula": "RbSn2Br5", "space_group": "I4/mcm", "property": "relaxed structure and ground state", "method": {"name": "r²SCAN0", "program": "dft", "in_general": "The crystal is relaxed with density functional theory in a plane-wave PAW code, using r²SCAN0, a hybrid of r²SCAN with a quarter of exact exchange, with spin. DFT starts from a learned potential's guess (PET-MAD or PET-OMat) where that lies near the starting structure, and from the starting structure too where the guess goes far. A few collinear magnetic orders are tried wherever a moment survives, and the relaxation keeps the starting symmetry unless such an order lowers it. All this is at 0 K, for perfectly ordered crystals, without zero-point energy, spin–orbit coupling, a Hubbard U or long-range dispersion forces. Here r²SCAN relaxes each crystal first and searches its magnetic orders. r²SCAN0 then relaxes it again on a coarser k-mesh, and its energy is corrected to the usual mesh by the change that r²SCAN shows between the two. In HSE06, where we tested it, that leaves an error of about 2 meV per atom in an insulator, and up to 20 in a metal. Where both functionals give a crystal no moments and a gap of over 0.15 eV, and r²SCAN shows that the coarser mesh displaces its structure, that is corrected in the same way.", "caveats": ["Here k is in the reciprocal axes of the conventional cell. r²SCAN0 is meant for wide gaps. In our tests, those that it put under 5 eV were 0.8 eV too wide on average."]}, "structure": {"cell": {"a": 8.48, "c": 15.006}, "sites": [["Rb", "4a", 0, 0, 0.25], ["Sn", "8h", 0.1845, 0.6845, 0], ["Br", "4c", 0, 0, 0], ["Br", "16l", 0.1634, 0.6634, 0.3671]], "relaxed_in": "r²SCAN0", "starting_structure": "a calculated one from the Materials Project", "before_relaxation": {"space_group": "I4/mcm", "cell": {"a": 8.472, "c": 15.096}, "sites": [["Rb", "4a", 0, 0, 0.25], ["Sn", "8h", 0.1815, 0.6815, 0], ["Br", "4c", 0, 0, 0], ["Br", "16l", 0.1631, 0.6631, 0.3672]]}}, "values": {"volume_Å3_per_atom": 33.72, "density_g_per_cm3": 4.45, "formation_energy_eV_per_atom": -1.178, "band_gap_eV": 3.99, "least_direct_gap_eV": 4.19, "magnetic_order": "none"}, "notes_on_the_results": {"notes": ["Relaxed RbSn₂Br₅: space group I4/mcm, 16 atoms in the primitive cell, 33.72 Å³ per atom, 4.45 g/cm³", "Neighbours: Rb has 10 Br (8 at 3.63 and 2 at 3.75 Å). Sn has 4 Br (2 at 2.70 and 2 at 3.10 Å, the nearest two 95° apart) [SnBr₄, all to one side, with angles of 80, 95 and 151°; 4 more Br at 3.57 Å]. Br1 has 4 Sn at 3.10 Å and 2 Rb at 3.75 Å. Br2 has 1 Sn at 2.70 Å and 2 Rb at 3.63 Å.", "Formation energy: −1.178 eV per atom, from bcc Rb (space group Im-3m), grey Sn (space group Fd-3m) and solid Br₂ (space group Cmce).", "Magnetism: no moments.", "r²SCAN had relaxed the crystal to 33.87 Å³ per atom.", "Band gap (r²SCAN0): 3.99 eV, indirect, from a point near k = (0.3, 0.3, 1) to the zone-boundary point k = (0, 0, 1). The least direct gap is 4.19 eV, at the zone-boundary point k = (0, 0, 1). On this structure r²SCAN's gap is 2.62 eV, and its least direct gap is 2.82 eV. Here k is in the reciprocal axes of the conventional cell. r²SCAN0 is meant for wide gaps. In our tests, those that it put under 5 eV were 0.8 eV too wide on average."]}, "run_times": {"this_calculation": ["r²SCAN single point, 4 runs (16 atoms): from 9 s (16 k-points) to 14 s (75 k-points) on 4 vCPUs (AMD EPYC), summing to 47 s.", "r²SCAN relaxation (16 atoms, 16 k-points, 4 steps): 19 s on 4 vCPUs (Intel Xeon).", "r²SCAN0 relaxation (16 atoms, 16 k-points, 4 steps): 45 s on 16 vCPUs (AMD EPYC).", "r²SCAN single point with band energies, 2 runs (16 atoms, 16 k-points): 5 s (bands at 26 k-points) and 7 s (bands at 38 k-points) on 16 vCPUs (AMD EPYC).", "r²SCAN0 single point with band energies (16 atoms, 16 k-points, bands at 1 k-point): 47 s on 16 vCPUs (Intel Xeon).", "Together these used 32 vCPU-minutes."]}}